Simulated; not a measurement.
{"formula": "GeTe", "space_group": "R3m", "property": "point defect", "of": {"defect": "Hf on Ge's site"}, "method": {"name": "HSE06 supercell at one k-point, with the atoms relaxed from where r²SCAN+rVV10 left them after a search in PBEsol, and corrected for its size, with r²SCAN+rVV10's changes of energy in a larger supercell of 100 atoms", "program": "VASP 6.6.1, with our DFT code for the band gap and the permittivities, and pydefect 0.10.1 for the correction", "known_error": "Twelve levels of V to Ni in five semiconductors, none an oxide or halide, lay 0.2 eV too near the valence band on average and up to 0.75; those tests had no larger supercell, no relaxation in the hybrid and no 4d or 5d guest. This method failed a later check on impurities in Ge, which was that check's only host with a gap under 1 eV. It missed 9 of 19 measured levels, and we allowed at most a fifth. With each missed one put at a band edge, it was off by 31% of the gap on average, and a guess of mid-gap by 24%. That leaves out 11 more, which it hadn't settled or hadn't been run for."}, "notes": ["Charges from +2 to 0 were calculated, in a supercell of 50 atoms whose images lie 10.8 Å apart. There, at one mean-value k-point, away from Γ, VASP relaxed 13 defect structures with PBEsol, and then, with r²SCAN+rVV10, the best at each charge that the defect held. A relaxation stops, often at its first step in the second functional, once it is predicted to gain under 4 meV more in the first or 8 meV in the second, and that gain is counted. One that runs out of steps may have up to 50 meV left. The size correction (after Kumagai and Oba) uses a static permittivity of 39 to 104 by axis.", "Each charge's spin was chosen at a k-point that splits degenerate levels, and in PBEsol unless another came close there, so a higher one may be the true one. Only the nearest neighbours are listed, so longer bonds may be left out.", "A shallow level's depth isn't the hybrid's own, since the model takes its mass and permittivity from the study in r²SCAN.", "Spin–orbit coupling is left out, though it is strong in the 5d shell of Hf, so any level or spin that involves that shell is less sure.", "The remaining notes are on the crystal's structure and ground state.", "A real form can lie above another if it is made at high pressure or temperature. DFT can also misrank two forms, as r²SCAN puts rutile above anatase, and hcp Co above bcc.", "Without spin–orbit coupling, a narrow gap in r²SCAN+rVV10 of a compound of Sb, Te, Hg or Tl can be too wide as well as too narrow."], "caution": "Some of these results are doubtful; see the notes after them.", "values": {"host_band_gap_eV": 0.73, "stable_charges": [2, 1, 0], "further_charges_may_be_stable": true, "transition_levels": [{"charges": "+2/+1", "above_valence_band_eV": 0.73, "below_conduction_band_eV": 0.0, "kind": "shallow donor"}, {"charges": "+1/0", "above_valence_band_eV": 0.73, "below_conduction_band_eV": 0.0, "kind": "shallow donor"}]}, "structure": {"cell": {"a": 4.172, "c": 10.81}, "sites": [["Ge", "3a", 0, 0, 0], ["Te", "3a", 0, 0, 0.4677]], "relaxed_in": "r²SCAN+rVV10", "starting_structure": "a calculated one from the Materials Project"}, "ground_state": {"method": "r²SCAN+rVV10", "program": "our DFT code", "energy_above_hull_meV_per_atom": 24, "magnetic_order": "none"}, "notes_on_the_results": {"notes": ["VASP then relaxed the perfect cell and three of the defect's structures in HSE06, on the same lattice but without dispersion forces. The perfect cell's atoms moved by up to 0.01 Å, which gained 0.02 eV, and the defect's structures were given the same moves beforehand. The valence-band top is the perfect cell's highest level, moved by r²SCAN's step from its k-point to the true top, and the gap of 0.7 eV is HSE06's by our DFT code. These values leave out spin–orbit coupling, which narrows the ground state's gap by 0.08 eV.", "With r²SCAN+rVV10, VASP also relaxed the states that are stable or nearly so in a larger supercell, of 100 atoms whose images lie 14.0 Å apart, and corrected them likewise. That changed their energies by −0.26 eV at +2, −0.29 eV at +1 and −0.25 eV at 0. HSE06 wasn't run in that cell, and its energies at those charges are given the same changes.", "As the Fermi level rises through the gap, the defect's charge goes from +2 to +1, then 0. (+2/+1) is shallow: no deeper state of its electron was found, and a hydrogen-like model with a calculated band mass of 0.19 free-electron masses binds it by under 0.01 eV. (+1/0) is shallow: no deeper state of its electron was found, and a hydrogen-like model with a calculated band mass of 0.19 free-electron masses binds it by under 0.01 eV. No negative state was found to be stable in the gap.", "Counting from the valence-band top, the study from r²SCAN+rVV10's energies, in the same gap, has (+2/+1) shallow, under 0.01 eV from the conduction-band bottom by a hydrogen-like model; (+1/0) shallow, under 0.01 eV from the conduction-band bottom by a hydrogen-like model. Not all of that study's levels are settled.", "At a charge of +2, it has 6 Te at 2.89 to 2.94 Å, where Ge had 6 Te at 2.80 to 3.24 Å, and lies 0.4 Å off the site.", "The defect's own relaxation in HSE06 gained 0.03 eV at +2, 0.05 eV at +1 and 0.03 eV at 0.", "Where Hf has a partly filled d or f shell, its levels are less sure, since its starting structures and spins come from semilocal functionals, and a hybrid too can misplace such a shell. No run was made at a negative charge, since the search stops where PBEsol shows no level of the defect's own for more electrons, so such a state isn't ruled out.", "The functionals r²SCAN+rVV10, HSE06 and DD-RSH-CAM agree that this defect can turn positive (a donor level), and that it is stable at a charge of +2, +1 and 0. A level counts here however deep it is, and needn't dope the crystal. Further charges may be stable in each. Of the levels that can be compared, (+2/+1) differs most: r²SCAN+rVV10, HSE06 and DD-RSH-CAM make it shallow by the same hydrogen-like model, and differ by 1% of the gap. Levels that aren't settled in r²SCAN+rVV10 are left out of this comparison, and the functionals may differ more on those. These results aren't independent: each hybrid starts from r²SCAN+rVV10's structures and spins and tries no other charge, and r²SCAN+rVV10 takes HSE06's band edges.", "Across a series of dopants on Ge's site in this crystal, r²SCAN+rVV10 and HSE06 agree on the trend of the levels that both give as values. Among 13 dopants, 33 pairs of those levels have the same charges and lie at least 5% of the gap apart in some functional, and both put 33 of these pairs in the same order. That leaves out any level that one of them doesn't settle, on which they may agree less. On whether a dopant can turn positive, negative, both or neither anywhere in the gap, they agree for 17 of the 21 whose stable charges both give. DD-RSH-CAM has too few of those levels to be compared.", "The remaining notes are on the crystal's structure and ground state.", "The crystal lies 24 meV per atom above another structure of this formula, one from Alexandria in space group R-3m, whose strongest bonds, judged by their lengths, form layers."]}, "run_times": {"this_property": ["Our DFT code, r²SCAN single point, 2 runs (2 atoms): 4 s (9×9×9 k-mesh) and 7 s (196 k-points) on 4 vCPUs (Intel Xeon).", "Our DFT code, r²SCAN single point with band energies, 4 runs (2 atoms): from 4 s (432 k-points, bands at 45 k-points) to 12 s (432 k-points, bands at 249 k-points) on 4 vCPUs, summing to 24 s.", "Our DFT code, HSE06 single point with band energies (2 atoms, 7×7×7 k-mesh, bands at 8 k-points): 24 s on 16 vCPUs (AMD EPYC).", "Our DFT code, r²SCAN DFPT Γ-point phonons, permittivity and Born charges with their ground state (2 atoms, 9×9×9 k-mesh, 18×18×18 k-mesh for the density and further k-points of its own for the field's response): 2.0 min on 4 vCPUs (AMD EPYC).", "pydefect, finite-size charge corrections, 12 runs: 1 to 2 s each on 4 vCPUs (AMD EPYC), summing to 22 s.", "Its runs, timed or not, include those on the perfect crystal, and the semilocal search for the defect's structures."]}}